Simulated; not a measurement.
{"formula": "YCu4Zn8", "space_group": "I4/mmm", "property": "electric field gradients and quadrupole couplings", "method": {"name": "r²SCAN", "program": "dft", "known_error": "In our tests on 74 crystals, 83 quadrupole couplings of various elements lay typically 10% from the measured ones, and within 25% four times in five, though small ones can be far off."}, "notes": ["The gradients are for atoms at rest. Vzz is the tensor's principal value of largest size. A coupling is the size of eQVzz/h, for the isotope's tabulated quadrupole moment Q (Stone, IAEA, INDC(NDS)-0833, 2021). A site's number counts its element's sites in the structure's order."], "caution": "Some of these results are doubtful; see the notes after them.", "values": {"sites": {"Y": {"Vzz_1e21_V_per_m2": 4.12, "asymmetry": 0.0}, "Cu": {"Vzz_1e21_V_per_m2": -1.8, "asymmetry": 0.87, "Vzz_axis": "towards a neighbouring Cu", "isotope": "63Cu", "quadrupole_coupling_size_MHz": 9.56, "highest_NQR_line_MHz": 5.35}, "Zn1": {"Vzz_1e21_V_per_m2": 2.5, "asymmetry": 0.48, "isotope": "67Zn", "quadrupole_coupling_size_MHz": 7.37, "highest_NQR_line_MHz": 2.12}, "Zn2": {"Vzz_1e21_V_per_m2": -3.69, "asymmetry": 0.82, "isotope": "67Zn", "quadrupole_coupling_size_MHz": 10.9, "highest_NQR_line_MHz": 2.97}}}, "structure": {"cell": {"a": 8.689, "c": 4.895}, "sites": [["Y", "2a", 0, 0, 0], ["Cu", "8f", 0.25, 0.25, 0.25], ["Zn", "8i", 0.3493, 0, 0], ["Zn", "8j", 0.2798, 0.5, 0]], "relaxed_in": "r²SCAN", "starting_structure": "a calculated one from the Alexandria database"}, "ground_state": {"method": "r²SCAN", "program": "dft", "energy_above_hull_meV_per_atom": 14, "magnetic_order": "none"}, "notes_on_the_results": {"notes": ["At Cu, a coarser mesh of k-points changes the gradient by 10%.", "By Löwdin's projections, Cu's d orbitals hold 9.80 electrons, and dxy + dx²−y² − (dxz + dyz)/2 − dz² is +0.01, with z along the axis of Vzz. These counts move charge from anions to cations, so they compare only between sites with like neighbours, and to about 0.03 electron. A positive imbalance makes Vzz more positive, but uneven p orbitals, which aren't counted, often outweigh it.", "At Y, Zn1 and Zn2, a coarser mesh of k-points may change the gradient by up to a quarter, or by 0.04 × 10²¹ V/m² where it is small.", "Where the asymmetry is near 1, Vzz's sign and axis say little."]}, "run_times": {"this_property": ["r²SCAN single point with electric field gradients (13 atoms, 1,215 k-points): 13 s on 16 vCPUs (AMD EPYC).", "r²SCAN single point with electric field gradients (13 atoms, 500 k-points): 13 s on 4 vCPUs (AMD EPYC).", "r²SCAN single point (13 atoms, 500 k-points): 36 s on 4 vCPUs (AMD EPYC).", "Together these used 6.7 vCPU-minutes."]}}